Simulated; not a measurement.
{"formula": "Sr2ScSnO6", "space_group": "Fm-3m", "property": "electric field gradients and quadrupole couplings", "method": {"name": "r²SCAN", "program": "dft", "known_error": "In our tests on 74 crystals, none a known magnet or with a U, 83 quadrupole couplings lay typically 10% from the measured ones, but small ones can be far off, and in four salts with nearly degenerate d orbitals Fe's Mössbauer splittings were mostly 1.6 to 3 times too large."}, "notes": ["The gradients are for atoms at rest. Vzz is the tensor's principal value of largest size. A coupling is the size of eQVzz/h, for the isotope's tabulated quadrupole moment Q (Stone, IAEA, INDC(NDS)-0833, 2021).", "Spin–orbit coupling is left out, which can move the gradients at and beside Sn. In our tests it moved some heavy elements' by next to nothing, and Bi's in Bi₂Se₃ by over half.", "The gradients are those of the magnetic state, whose order, uneven filling of the orbitals or slight distortion can give a site a gradient or an asymmetry that the structure's symmetry forbids. Where it makes a site's atoms differ, the largest is given. An NQR line leaves out the hyperfine field of that order, which would split it.", "The remaining notes are on the crystal's structure and ground state.", "r²SCAN can give a metal moments that are too large, or that the real one lacks, and can choose the wrong order."], "caution": "The crystal's structure or ground state is in some doubt; see the notes after the results.", "structure": {"cell": {"a": 8.17}, "sites": [["Sr", "8c", 0.25, 0.25, 0.25], ["Sc", "4a", 0, 0, 0], ["Sn", "4b", 0.5, 0.5, 0.5], ["O", "24e", 0.2518, 0, 0]], "relaxed_in": "r²SCAN", "starting_structure": "a calculated one from the Alexandria database"}, "values": {"sites": {"Sr": {"Vzz_1e21_V_per_m2": 0.0}, "Sc": {"Vzz_1e21_V_per_m2": 0.0}, "Sn": {"Vzz_1e21_V_per_m2": 0.0}, "O": {"Vzz_1e21_V_per_m2": 1.25, "asymmetry": 0.0, "Vzz_axis": "along ⟨100⟩ (along its bonds to Sc and Sn)", "isotope": "17O", "quadrupole_coupling_size_MHz": 0.773, "highest_NQR_line_MHz": 0.232}}}, "ground_state": {"method": "r²SCAN", "program": "dft", "energy_above_hull_meV_per_atom": 78, "magnetic_order": "ferromagnetic"}, "notes_on_the_results": {"notes": ["Among the atoms of O, Vzz lies along 3 different directions.", "By Löwdin's projections, O's p orbital along the axis of Vzz holds 1.62 electrons, and the two across it 1.69 each on average. These counts move charge from anions to cations, so they compare only between sites with like neighbours, and to about 0.03 electron. In our tests an imbalance of under 0.2 electron followed the gradient poorly.", "The remaining notes are on the crystal's structure and ground state.", "The crystal's carriers and moments are those of holes in its anions' p bands. A functional without exact exchange spreads such holes too far, and so can a hybrid on the same symmetric structure. A real crystal would probably trap them, on single anions or in bonds between two, and not be a magnetic metal."]}, "run_times": {"this_property": ["r²SCAN single point with electric field gradients (10 atoms, 14×14×14 k-mesh, spin-polarised): 19 s on 16 vCPUs (AMD EPYC).", "r²SCAN single point with electric field gradients (10 atoms, 11×11×11 k-mesh, spin-polarised): 17 s on 4 vCPUs (AMD EPYC).", "r²SCAN single point (10 atoms, 9×9×9 k-mesh, spin-polarised): 15 s on 4 vCPUs (AMD EPYC).", "Together these used 7.2 vCPU-minutes."]}}